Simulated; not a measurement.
{"material": "amorphous SiO₂/largely crystalline HfO₂ with an oxide layer of Nd, at 3.6×10¹⁴ cations/cm²", "family": "thinner and thicker dipole layers between amorphous silica and largely crystalline hafnia", "design": {"dopant": "Nd", "codopant": null, "share": 50, "cations": 4}, "added_cations_1e14_per_cm2": {"Nd": 3.63}, "method": "Learned potentials made this structure. NEP89 quenched the two films, and PET-MAD relaxed them, and then, with every mass set to 25 u, melted the middle of the stack at 5000 K, held it at 3200 K for 4.5 ps, cooled it to 1400 K in 9 ps and then to 100 K, and relaxed it. r²SCAN in our DFT code at 500 eV (PAW, Γ point, dipole correction) then relaxed it for up to 12 steps, towards 0.12 eV/Å. Atoms tagged 0 stayed where the potentials put them, and those tagged 2 moved as one body. The undoped stacks' and crystalline oxides' values were calculated beforehand in our DFT code, with the same PAW files. A threshold shift is the vacuum step of a blank, which is the same stack with a layer of HfO₂, less this stack's. The learned potential is poor for open 4f shells, so it melted La in place of Nd, and only the DFT relaxation tells the two apart. There Nd is trivalent, with its 4f electrons held in the core, so their levels are left out of the gap. The blank's layer has as many cations as this one. What HSE06 adds to the blank is taken from a blank with eight. No cell was tested for whether bonds still join the silica to the hafnia.", "check_against_measurements": "At this dose the method failed its check. With La, Al and Y, mean shifts from the blank were 0.165 V off, where predicting no shift gives 0.166, though the three came out in the measured order. From the stack with no layer, which wasn't the check's zero, they were 0.05 V off. The measured values were interpolated or scaled from other doses, and the other elements and quantities are unchecked at this one. No measured shift was compared for Nd.", "limits": "There is no silicon channel, gate metal or fixed charge, and the layer was put at the interface by hand. The potentials have no explicit long-range electrostatics. PET-MAD's energies favour large dipoles more than r²SCAN's do, so it probably exaggerates differences between layers. The slab's free faces can set its gap. The melt's height is fixed by an assumed volume for each oxide, which the added thickness mostly repeats.", "note": "This is one small glass. Its step scatters from glass to glass by 0.6 to 1.2 V, depending on the layer, so only the mean of many is a prediction. A state's shares are as our DFT code divides it among the atoms, and another division would give other shares.", "caution": "Some of these results are doubtful; see the notes after them.", "zero_of_the_shifts": "The blank only adds HfO₂ to HfO₂, which should shift nothing, yet its vacuum step lies 0.21 ± 0.05 V from that of the stack with no layer, for an unknown cause. So the zero of these shifts is unsure by about that much, and those from the blank were mostly more negative than the measured ones.", "threshold_shift_of_all_cells_V": {"mean": -0.3, "standard_error": 0.073, "cells": 127, "mean_from_the_stack_with_no_layer": -0.086}, "r2SCAN": {"vacuum_step_hafnia_less_silica_eV": -0.919, "slab_gap_eV": 3.928, "highest_filled_state_shares": {"O": 0.95, "Si": 0.0, "Hf": 0.05, "Nd": 0.0}, "lowest_empty_state_shares": {"O": 0.54, "Si": 0.06, "Hf": 0.11, "Nd": 0.28}, "threshold_shift_V": 0.242, "largest_force_left_eV_per_angstrom": 0.106, "dopants": {"Nd": {"effective_coordination_number": 4.98, "oxygen_bond_angstrom": 2.374, "share_of_its_oxygens_on_Si": 0.56, "share_of_its_oxygens_on_Hf": 0.5}}, "Si_O_Si_bridges": 42, "oxygens_on_one_Si": 12, "O_O_bonds": 0}, "structure_from_the_learned_potentials": {"cell_angstrom": [10.5, 10.5, 28.0], "elements": "O Si O Si O O O O O O Si O Si O O O O Si O Si O O O Si O O Si O O O O Si Si Si O O Si O Si O O O O O O O Si Si Si O Si O Si Si O Si O O O O Si O Si Si O O O O O O Si O O Hf O O O O O O O Hf O O Hf O O Hf Hf Hf Hf O O O O O Hf O O O O O Hf O Hf Hf Hf O Hf O Hf Hf O O O Hf O Hf Hf O O O O Hf O O O O O O Hf O O Hf O O Hf O O Hf Hf O O O O O O O Nd Nd Nd Nd O O", "tags": "1000110001011011010110111001100111110001110011100010011110000100000001001121121222111222111222112121122121211221121121122122122221122211211222111111111111", "positions_angstrom": [[1.46, 3.538, 9.943], [8.499, 0.38, 6.468], [6.005, 5.307, 8.061], [9.253, 5.872, 7.003], [3.496, 3.314, 11.707], [6.452, 3.675, 10.317], [2.183, 1.842, 8.249], [8.112, 10.235, 7.912], [0.698, 2.908, 6.329], [6.287, 8.911, 9.318], [9.8, 2.844, 7.176], [2.45, 5.587, 10.825], [1.019, 2.132, 9.298], [5.594, 0.103, 7.442], [10.201, 8.469, 10.099], [2.875, 0.399, 17.262], [1.512, 9.627, 7.918], [6.682, 8.202, 10.72], [10.091, 1.973, 8.512], [9.344, 7.092, 9.83], [1.156, 7.359, 12.016], [7.318, 10.379, 5.456], [6.877, 0.818, 9.953], [5.474, 6.731, 12.925], [7.175, 9.39, 11.735], [7.854, 5.862, 6.171], [1.434, 7.113, 6.154], [9.479, 3.66, 14.332], [2.395, 8.521, 9.966], [1.994, 0.681, 5.889], [9.397, 4.352, 7.542], [1.069, 8.609, 10.945], [0.384, 3.456, 13.585], [0.992, 5.806, 11.45], [8.183, 5.339, 19.152], [0.496, 1.939, 12.916], [5.011, 2.874, 6.253], [5.503, 6.865, 5.953], [4.252, 7.87, 5.961], [7.929, 7.178, 10.592], [0.631, 4.748, 12.616], [0.978, 1.039, 10.451], [9.069, 6.907, 8.267], [4.816, 9.271, 5.245], [10.232, 5.877, 10.433], [3.942, 6.46, 13.429], [2.969, 4.085, 10.407], [2.5, 8.381, 8.309], [2.096, 2.129, 6.645], [8.59, 2.023, 6.446], [0.189, 0.782, 11.814], [5.71, 4.23, 5.672], [5.738, 3.947, 8.937], [8.901, 8.66, 17.057], [8.114, 8.429, 15.678], [7.482, 0.477, 11.447], [4.986, 7.835, 18.514], [1.685, 7.072, 7.774], [0.053, 6.23, 6.035], [9.991, 10.393, 6.162], [1.025, 9.971, 6.388], [4.086, 4.197, 9.274], [6.66, 10.376, 8.624], [6.28, 5.552, 6.46], [3.852, 8.416, 7.428], [5.303, 1.534, 5.371], [3.381, 3.003, 6.219], [5.571, 2.79, 7.798], [1.128, 8.597, 5.559], [1.702, 3.506, 14.578], [5.718, 0.02, 5.819], [2.946, 6.941, 5.468], [6.309, 5.787, 16.8], [4.454, 9.459, 17.485], [6.495, 9.251, 20.935], [6.221, 7.766, 13.931], [1.282, 5.671, 18.95], [6.492, 4.004, 20.936], [6.442, 5.434, 13.042], [8.245, 3.678, 22.747], [8.245, 8.93, 22.748], [4.743, 5.119, 21.23], [8.153, 7.793, 18.244], [1.326, 2.385, 18.891], [6.516, 6.52, 18.655], [9.994, 9.253, 20.932], [1.251, 1.236, 22.695], [8.243, 10.367, 21.222], [8.979, 3.291, 16.332], [1.161, 9.492, 17.2], [10.066, 1.311, 18.561], [9.997, 1.278, 20.741], [4.745, 1.236, 22.694], [2.991, 4.006, 20.937], [6.212, 0.01, 16.997], [9.594, 10.123, 17.128], [4.745, 10.366, 21.223], [0.006, 2.037, 16.63], [1.242, 3.676, 22.755], [2.626, 8.235, 17.722], [1.451, 10.194, 15.315], [6.494, 6.529, 20.745], [2.993, 7.782, 22.326], [4.413, 9.03, 15.549], [2.993, 2.529, 22.322], [3.195, 1.906, 18.633], [9.994, 2.532, 22.323], [4.592, 4.12, 14.753], [3.159, 6.454, 18.522], [1.239, 8.929, 22.749], [1.244, 5.117, 21.229], [9.88, 6.209, 18.477], [4.711, 0.253, 19.114], [2.996, 1.282, 20.734], [6.998, 3.406, 15.852], [2.445, 1.58, 15.441], [4.74, 3.676, 22.75], [5.191, 3.997, 16.675], [2.904, 5.266, 14.841], [9.997, 4.001, 20.936], [8.237, 1.239, 22.692], [8.268, 0.152, 19.203], [1.25, 6.489, 22.698], [1.243, 10.369, 21.221], [10.366, 7.803, 17.221], [2.998, 6.532, 20.742], [2.992, 9.257, 20.94], [9.993, 6.528, 20.745], [8.246, 6.488, 22.7], [8.308, 2.43, 18.093], [6.666, 1.226, 18.592], [6.492, 1.279, 20.736], [4.745, 8.926, 22.748], [6.495, 7.78, 22.327], [1.803, 6.897, 14.938], [3.308, 2.843, 16.771], [9.994, 7.784, 22.324], [3.891, 1.03, 14.361], [4.793, 5.317, 19.078], [6.492, 2.531, 22.32], [8.246, 5.118, 21.227], [4.744, 6.486, 22.704], [9.106, 0.662, 11.563], [5.259, 2.712, 18.316], [6.766, 1.206, 12.684], [0.928, 9.806, 12.103], [0.951, 10.283, 19.011], [9.444, 5.165, 16.806], [7.68, 6.131, 14.971], [5.559, 3.26, 12.566], [2.635, 8.635, 13.982], [6.274, 10.016, 14.641], [5.451, 7.416, 11.428], [3.495, 5.524, 16.741]]}, "structure_after_r2SCAN": {"cell_angstrom": [10.5, 10.5, 28.0], "elements": "O Si O Si O O O O O O Si O Si O O O O Si O Si O O O Si O O Si O O O O Si Si Si O O Si O Si O O O O O O O Si Si Si O Si O Si Si O Si O O O O Si O Si Si O O O O O O Si O O Hf O O O O O O O Hf O O Hf O O Hf Hf Hf Hf O O O O O Hf O O O O O Hf O Hf Hf Hf O Hf O Hf Hf O O O Hf O Hf Hf O O O O Hf O O O O O O Hf O O Hf O O Hf O O Hf Hf O O O O O O O Nd Nd Nd Nd O O", "tags": "1000110001011011010110111001100111110001110011100010011110000100000001001121121222111222111222112121122121211221121121122122122221122211211222111111111111", "positions_angstrom": [[1.471, 3.479, 9.988], [8.499, 0.38, 6.468], [6.005, 5.307, 8.061], [9.253, 5.872, 7.003], [3.526, 3.377, 11.721], [6.447, 3.65, 10.309], [2.183, 1.842, 8.249], [8.112, 10.235, 7.912], [0.698, 2.908, 6.329], [6.293, 8.904, 9.285], [9.8, 2.844, 7.176], [2.463, 5.601, 10.683], [1.022, 2.104, 9.297], [5.594, 0.103, 7.442], [10.25, 8.453, 10.064], [3.027, 0.311, 16.968], [1.512, 9.627, 7.918], [6.679, 8.188, 10.679], [10.091, 1.973, 8.512], [9.37, 7.091, 9.82], [1.194, 7.321, 11.966], [7.318, 10.379, 5.456], [6.888, 0.812, 9.95], [5.551, 6.626, 12.804], [7.088, 9.386, 11.73], [7.854, 5.862, 6.171], [1.434, 7.113, 6.154], [9.529, 3.638, 14.136], [2.443, 8.522, 9.956], [1.994, 0.681, 5.889], [9.397, 4.352, 7.542], [1.11, 8.579, 10.913], [0.458, 3.395, 13.462], [1.033, 5.78, 11.373], [8.328, 5.27, 18.871], [0.532, 1.879, 12.807], [5.011, 2.874, 6.253], [5.503, 6.865, 5.953], [4.252, 7.87, 5.961], [7.969, 7.221, 10.587], [0.76, 4.708, 12.537], [0.991, 0.94, 10.376], [9.069, 6.907, 8.267], [4.816, 9.271, 5.245], [10.226, 5.855, 10.418], [4.015, 6.406, 13.296], [2.99, 4.074, 10.392], [2.5, 8.381, 8.309], [2.096, 2.129, 6.645], [8.59, 2.023, 6.446], [0.225, 0.696, 11.752], [5.71, 4.23, 5.672], [5.738, 3.947, 8.937], [9.056, 8.58, 16.777], [8.292, 8.328, 15.388], [7.52, 0.446, 11.421], [5.117, 7.747, 18.239], [1.685, 7.072, 7.774], [0.053, 6.23, 6.035], [9.991, 10.393, 6.162], [1.025, 9.971, 6.388], [4.084, 4.159, 9.238], [6.66, 10.376, 8.624], [6.28, 5.552, 6.46], [3.852, 8.416, 7.428], [5.303, 1.534, 5.371], [3.381, 3.003, 6.219], [5.571, 2.79, 7.798], [1.128, 8.597, 5.559], [1.778, 3.396, 14.435], [5.718, 0.02, 5.819], [2.946, 6.941, 5.468], [6.44, 5.718, 16.525], [4.58, 9.361, 17.203], [6.645, 9.163, 20.648], [6.35, 7.658, 13.758], [1.422, 5.601, 18.672], [6.643, 3.916, 20.649], [6.503, 5.321, 12.911], [8.396, 3.59, 22.46], [8.395, 8.841, 22.461], [4.893, 5.03, 20.942], [8.285, 7.725, 17.958], [1.451, 2.321, 18.612], [6.666, 6.449, 18.375], [10.144, 9.164, 20.644], [1.402, 1.148, 22.407], [8.394, 10.279, 20.934], [9.029, 3.236, 16.13], [1.304, 9.426, 16.93], [10.19, 1.245, 18.282], [10.147, 1.189, 20.453], [4.896, 1.148, 22.407], [3.142, 3.917, 20.65], [6.335, -0.09, 16.693], [9.75, 10.044, 16.846], [4.896, 10.278, 20.935], [0.052, 1.989, 16.38], [1.392, 3.588, 22.468], [2.758, 8.16, 17.457], [1.622, 10.138, 15.039], [6.644, 6.44, 20.458], [3.144, 7.694, 22.039], [4.487, 8.925, 15.263], [3.144, 2.441, 22.034], [3.305, 1.797, 18.363], [10.145, 2.443, 22.035], [4.657, 4.03, 14.555], [3.301, 6.388, 18.259], [1.39, 8.841, 22.462], [1.394, 5.028, 20.942], [10.025, 6.14, 18.193], [4.856, 0.135, 18.833], [3.147, 1.194, 20.447], [7.066, 3.29, 15.627], [2.661, 1.484, 15.152], [4.89, 3.588, 22.463], [5.286, 3.932, 16.471], [2.965, 5.171, 14.643], [10.148, 3.913, 20.648], [8.387, 1.151, 22.405], [8.398, 0.049, 18.909], [1.4, 6.4, 22.411], [1.393, 10.28, 20.934], [10.516, 7.733, 16.966], [3.149, 6.444, 20.455], [3.143, 9.168, 20.652], [10.144, 6.44, 20.458], [8.396, 6.4, 22.413], [8.414, 2.371, 17.896], [6.789, 1.126, 18.314], [6.643, 1.19, 20.449], [4.896, 8.837, 22.461], [6.645, 7.692, 22.039], [1.838, 6.776, 14.783], [3.431, 2.754, 16.526], [10.145, 7.696, 22.037], [4.147, 0.979, 14.1], [4.951, 5.225, 18.782], [6.642, 2.442, 22.032], [8.396, 5.03, 20.94], [4.895, 6.397, 22.417], [9.148, 0.52, 11.503], [5.376, 2.606, 18.073], [6.881, 1.203, 12.675], [0.999, 9.756, 12.077], [1.124, 10.228, 18.734], [9.52, 5.127, 16.524], [7.821, 6.067, 14.76], [5.603, 3.175, 12.538], [2.704, 8.483, 13.811], [6.357, 9.903, 14.406], [5.463, 7.334, 11.314], [3.616, 5.439, 16.51]]}, "notes_on_the_results": {"known_limit": "Where our DFT code holds a lanthanide's 4f shell in the core, it uses pslibrary's PAW files with an added f projector. That projector was set by agreement with VASP, so a repeat in VASP isn't wholly independent. "}, "run_times": ["melt and quench of 2 cells with the learned potential PET-MAD, 64 runs (154 atoms): 2,499 to 5,071 s each on 4 vCPUs (AMD EPYC, Intel Xeon).", "r²SCAN relaxation in our DFT code, 127 runs (154 atoms): 107 to 627 s each on 16 vCPUs (AMD EPYC, Intel Xeon).", "HSE06 single point in our DFT code, 4 runs (154 atoms): 523 to 857 s each on 16 vCPUs (AMD EPYC, Intel Xeon)."]}